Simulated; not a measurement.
{"material": "amorphous Si₈₅Ta₁₅ oxynitride with 26% N", "family": "silicate, aluminate and oxynitride glasses", "design": {"Al": 0, "Mg": 0, "Sr": 0, "La": 0, "Y": 0, "Sc": 0, "Ta": 15, "Ti": 0, "nitrogen": 26}, "nominal_atomic_percent": {"Si": 29.97, "Ta": 5.29, "O": 47.91, "N": 16.83}, "method": "A learned potential (a NEP fitted to r²SCAN) cooled 16 melts of about 398 atoms from 4113 K at 7 K/ps in LAMMPS. Anions were kept from pairing in the melts, and any percentage of N in the name is of the anions. The densities and neighbours are the potential's, at 300 K, over the 16 that stayed amorphous. The mean coordination counts the anions around a cation, which lie within 2.1 Å of Si and 2.6 Å of Ta, or 0.1 Å more for nitrogen. The neighbours are counted in the same way. The rest are means over small cells, which the potential quenched faster. r²SCAN in the DFT code relaxed the atoms without spin, in a cell whose volume the potential had set, and HSE06 was run on the result. A gap lies between a cell's highest filled and lowest empty levels at Γ, so tail and defect states count. The formation energy is from the elements' crystals and O₂ and N₂ molecules, with no correction. The quench is many orders of magnitude faster than any real melt's, and the glass has no hydrogen or pores, so a deposited film may be denser or lighter. This composition may crystallise, unmix or lose nitrogen when it is really melted.", "check_against_measurements": {"summary": "This method's density was compared with 56 measurements on bulk silicate, aluminate and oxynitride glasses, of which 23 were new after the potential's last refit. It was 4% low on average and 11% low at worst, in the only glass with Ta, and a change between two glasses was off by 3.7% (root mean square). Only one glass had Ti, and every one with nitrogen also had Mg, Sr, Sc, Y or La. The number density is the same quantity over the known mean mass, so it has the same errors. No deposited film was compared, and nor was any gap, formation energy or coordination number.", "properties": {"density": {"bar": "met", "least_change_taken_as_resolved": "8%"}, "number density": {"bar": "met", "least_change_taken_as_resolved": "8%"}}}, "density_g_per_cm3": {"mean": 3.322, "standard_error": 0.017}, "atoms_per_nm3": {"mean": 71.439, "standard_error": 0.345}, "mean_coordination": {"mean": 4.134, "standard_error": 0.007}, "formation_energy_ev_per_atom": {"mean": -2.331, "standard_error": 0.013}, "r2scan_gap_ev": {"mean": 2.315, "standard_error": 0.266}, "hse06_gap_ev": {"mean": 3.308, "standard_error": 0.271}, "each_glass_density_g_per_cm3": [3.266, 3.358, 3.304, 3.317, 3.317, 3.224, 3.338, 3.434, 3.255, 3.273, 3.394, 3.381, 3.371, 3.367, 3.376, 3.181], "neighbours": {"Si": {"O": {"number": 2.737, "distance_angstrom": 1.634}, "N": {"number": 1.259, "distance_angstrom": 1.732}}, "Ta": {"O": {"number": 2.961, "distance_angstrom": 1.97}, "N": {"number": 1.955, "distance_angstrom": 2.017}}}, "small_cells": {"asked": 6, "relaxed": 6, "with_hse06": 6, "whose_relaxation_ended_early": 0, "with_crystalline_order": 0}, "run_times": ["a learned potential's quench at 7 K/ps in LAMMPS, 4 melts to a run, 4 runs (397 to 400 atoms): 4,427 to 5,176 s each on 4 vCPUs (AMD EPYC).", "a learned potential's quench of 6 small cells in LAMMPS (82 atoms): 240 s on 4 vCPUs (AMD EPYC).", "r²SCAN relaxation, 6 runs (80 to 82 atoms): 19 to 70 s each on 16 vCPUs (AMD EPYC, Intel Xeon).", "r²SCAN single point, 6 runs (80 to 82 atoms): 9 to 12 s each on 16 vCPUs (AMD EPYC, Intel Xeon).", "HSE06 single point, 6 runs (80 to 82 atoms): 15 to 37 s each on 16 vCPUs (AMD EPYC, Intel Xeon)."]}